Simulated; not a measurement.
{"formula": "VFeIrPt", "space_group": "Pmmm", "property": "electric field gradients and quadrupole couplings", "method": {"name": "r²SCAN", "program": "dft", "known_error": "These runs use the DFT code's usual PAW data, as the ground state did."}, "notes": ["The gradients are for atoms at rest. Vzz is the tensor's principal value of largest size. A coupling is the size of eQVzz/h, for the isotope's tabulated quadrupole moment Q (Stone, IAEA, INDC(NDS)-0833, 2021).", "Spin–orbit coupling is left out, which can move the gradients at and beside Ir and Pt. In our tests it moved some heavy elements' by next to nothing, and Bi's in Bi₂Se₃ by over half.", "We haven't compared a gradient at Pt with measurement, so the known error doesn't cover it.", "The gradients are those of the magnetic state, whose order, uneven filling of the orbitals or slight distortion can give a site a gradient or an asymmetry that the structure's symmetry forbids. Where it makes a site's atoms differ, the largest is given. An NQR line leaves out the hyperfine field of that order, which would split it.", "The remaining notes are on the crystal's structure and ground state.", "r²SCAN puts the magnetic metals Cr, Fe and Co too low in energy beside many of their compounds, so one that has been made can seem unstable, most of all where that element is among its competing phases.", "r²SCAN can give a metal moments that are too large, or that the real one lacks, and can choose the wrong order."], "caution": "Some of these results are doubtful; see the notes after them.", "values": {"sites": {"V": {"Vzz_1e21_V_per_m2": 0.19, "asymmetry": 0.14, "isotope": "51V", "quadrupole_coupling_size_MHz": 0.244, "highest_NQR_line_MHz": 0.052}, "Fe": {"Vzz_1e21_V_per_m2": -1.6, "asymmetry": 0.06}, "Ir": {"Vzz_1e21_V_per_m2": -9.05, "asymmetry": 0.97, "isotope": "191Ir", "quadrupole_coupling_size_MHz": 178, "highest_NQR_line_MHz": 102}, "Pt": {"Vzz_1e21_V_per_m2": 12.9, "asymmetry": 0.05}}}, "structure": {"cell": {"a": 3.693, "b": 3.824, "c": 3.896}, "sites": [["V", "1a", 0, 0, 0], ["Fe", "1g", 0, 0.5, 0.5], ["Ir", "1f", 0.5, 0.5, 0], ["Pt", "1d", 0.5, 0, 0.5]], "relaxed_in": "r²SCAN", "starting_structure": "a calculated one from the Alexandria database"}, "ground_state": {"method": "r²SCAN", "program": "dft", "energy_above_hull_meV_per_atom": 11, "magnetic_order": "ferrimagnetic"}, "notes_on_the_results": {"notes": ["By Löwdin's projections in the DFT code, Ir's d orbitals hold 8.08 electrons, and dxy + dx²−y² − (dxz + dyz)/2 − dz² is −0.01, with z along the axis of Vzz. These counts move charge from anions to cations, so they compare only between sites with like neighbours, and to about 0.03 electron. A positive imbalance makes Vzz more positive, but uneven p orbitals, which aren't counted, often outweigh it.", "The gradient at Pt is what is left of large parts that cancel.", "The gradient at Ir is less sure than the known error says.", "At V, Fe and Pt, a coarser mesh of k-points may change the gradient by up to a quarter, or by 0.04 × 10²¹ V/m² where it is small.", "Where the asymmetry is near 1, Vzz's sign and axis say little."]}, "run_times": {"this_property": ["r²SCAN single point with electric field gradients (4 atoms, 18,480 k-points, spin-polarised): 2.9 min on 16 vCPUs (Intel Xeon).", "r²SCAN single point with electric field gradients on a coarser k-mesh as a check (4 atoms, 7,200 k-points, spin-polarised): 40 s on 16 vCPUs (Intel Xeon).", "r²SCAN single point (4 atoms, 3,744 k-points, spin-polarised): 40 s on 16 vCPUs (AMD EPYC).", "Together these used 68 vCPU-minutes."]}}